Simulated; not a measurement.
{"formula": "Na2MnFeF7", "space_group": "Imma", "property": "effective masses", "method": {"name": "r²SCAN+U without spin–orbit coupling or phonons, as the bare bands' conductivity masses, averaged over each edge's carriers at 300 K", "program": "The DFT code and BoltzTraP2 26.3.1"}, "notes": ["A carrier's mass is the harmonic mean over directions.", "The distance to the next band is the least at one k-point, among the states within 0.1 eV of the edge.", "A density-of-states mass is that of one band with both spins which would hold as many carriers.", "The moments are held in their order, which a real crystal may have lost at 300 K. Another order, even of nearly the same energy, can halve or double a heavy mass.", "Values are capped at 50 mₑ. A heavier mass is only rough, and the interpolation's noise can make it far too light.", "These masses can depend strongly on the U, and with the same U two codes differed by a quarter in one of our tests. Real carriers in such a crystal may hop as small polarons, which are left out.", "Coordinates of k are in the reciprocal axes of the conventional cell.", "The remaining notes are on the crystal's structure and ground state.", "In our tests on five chlorides and bromides, the gap in r²SCAN with a U was up to 1.5 eV too narrow. We have tested no fluoride, whose gap may be several eV too narrow.", "r²SCAN+U can choose the wrong magnetic order, or give one to a crystal that really has none."], "caution": "Some of these results are doubtful; see the notes after them.", "structure": {"cell": {"a": 7.35, "b": 10.548, "c": 7.552}, "sites": [["Na", "4a", 0, 0, 0], ["Na", "4c", 0.25, 0.25, 0.25], ["Mn", "4d", 0.25, 0.25, 0.75], ["Fe", "4b", 0, 0, 0.5], ["F", "4e", 0, 0.25, 0.8713], ["F", "8h", 0, 0.0866, 0.268], ["F", "16j", 0.1952, 0.115, 0.5584]], "relaxed_in": "r²SCAN+U (U = 1.7 eV on Mn and 2.5 eV on Fe)", "starting_structure": "a calculated one from the Materials Project"}, "values": {"electron_mass_mₑ": "over 50", "electron_masses_by_direction_mₑ": {"along b": "over 50", "along a": "over 50", "along c": "over 50"}, "electron_density_of_states_mass_mₑ": 20, "effective_density_of_conduction_states_at_300_K_per_cm3": 2.2e+21, "conduction_bottom_at": "zone-boundary point k = (0, 1, 0)", "distance_to_the_next_conduction_band_of_its_spin_eV": 0.0, "distance_to_the_conduction_bottom_of_the_other_spin_eV": 2.36, "hole_mass_mₑ": 4.0, "hole_masses_by_direction_mₑ": {"along a": 1.4, "along b": "over 50", "along c": "over 50"}, "hole_density_of_states_mass_mₑ": 4.5, "effective_density_of_valence_states_at_300_K_per_cm3": 2.4e+20, "valence_top_at": "zone-boundary point k = (0, 1, 0)", "distance_to_the_next_valence_band_of_its_spin_eV": 0.37, "distance_to_the_valence_top_of_the_other_spin_eV": 2.9}, "ground_state": {"method": "r²SCAN+U", "program": "dft", "energy_above_hull_meV_per_atom": 24, "magnetic_order": "ferrimagnetic"}, "notes_on_the_results": {"notes": ["Electrons, whose edge lies at the zone-boundary point k = (0, 1, 0): 52 mₑ along b, 97 along a and 160 along c, with a harmonic mean of 84. Their density-of-states mass, that of one band with both spins which would hold as many carriers as all their valleys do, is 19.6 mₑ. At the edge's own wavevector, the next band of its spin lies 0.02 eV higher. Among the states within 0.1 eV of the edge, that vertical distance falls to zero. The other spin's edge lies about 2.36 eV higher.", "Holes, whose edge lies at the zone-boundary point k = (0, 1, 0): 1.40 mₑ along a, 63 along b and 71 along c, with a harmonic mean of 4.03. Their density-of-states mass, that of one band with both spins which would hold as many carriers as all their valleys do, is 4.53 mₑ. At the edge's own wavevector, the next band of its spin lies 0.43 eV lower. Among the states within 0.1 eV of the edge, that vertical distance falls to about 0.37 eV. The other spin's edge lies about 2.90 eV lower.", "The gap of these bands, 1.06 eV, is well under HSE06's, 2.06, but HSE06 can overstate the gaps of such compounds, so either may be the nearer.", "The remaining notes are on the crystal's structure and ground state.", "Another structure of this formula, one from the Materials Project in space group P3_1, lies 11 meV per atom below the crystal."], "on_the_method": {"known_error": "We have no test on magnets or on bands as narrow as its electrons' and holes', whose masses depend strongly on the functional and the U, and whose real carriers often hop as small polarons."}}, "run_times": {"this_property": ["r²SCAN+U single point with band energies, 5 runs (22 atoms, 5×5×5 k-mesh, spin-polarised): from 16 s (bands at 38 k-points) to 85 s (bands at 254 k-points) on 16 vCPUs (Intel Xeon), summing to 4.8 min.", "BoltzTraP2, band interpolation and Boltzmann transport (22 atoms, 8 bands, 496 irreducible k-points): 4 s on 4 vCPUs (AMD EPYC).", "Together these used 77 vCPU-minutes."]}}